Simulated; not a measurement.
{"formula": "YMgPt4Si2", "space_group": "Amm2", "property": "optical response and colour of a metal", "method": {"name": "r²SCAN", "program": "dft", "known_error": "In our tests on 21 metals, its reflectance near 633 nm missed the measured one by 4 percentage points in the median, but by 19 to 28 in copper, TiN and AuAl₂, and in an earlier test by 38 in VN."}, "notes": ["The spectrum is that of independent particles, without local fields or spin–orbit coupling. The free electrons' damping isn't calculated, but taken as 0.1 eV. The transitions between bands are smeared by 0.1 eV, and their lifetimes, which would smooth peaks and dips, are left out.", "A reflectance is a flat surface's at normal incidence, and the colour is that of its mirror reflection in daylight. They and ε are means over polarisations. The film is free-standing and has that mean ε, and the sunlight is AM1.5G. The sphere is far smaller than the wavelength, and a value for a range is a mean over photon energy.", "The lowest plasmon is taken as the first energy at which ε₁ rises through zero with an ε₂ under 2, or under 5 if that zero is sharp. The strongest peak of energy loss can lie far higher. Over 8 eV ε₁ often grazes zero, so the plasmon can be many eV wide, and another zero could have counted. Its energy hasn't been tested against measurement."], "values": {"unscreened_plasma_energy_of_free_electrons_eV": 4.13, "least_unscreened_plasma_energy_over_polarisations_eV": 3.47, "polarisation_of_plasmon_and_onset": "along b", "lowest_plasmon_eV": 17.77, "interband_onset_eV": null, "reflectance_percent": {"450 nm": 44, "550 nm": 45, "633 nm": 51, "650 nm": 51}, "permittivity_at_633_nm": {"ε1": 0.76, "ε2": 17}, "interband_ε2": {"0.5 eV": 39, "0.75 eV": 27, "1 eV": 18, "1.25 eV": 19, "1.5 eV": 22, "2 eV": 16, "3 eV": 13, "5 eV": 8.0}, "colour_CIELAB": {"L*": 74, "a*": 3, "b*": 2, "C*": 3}, "sunlight_absorbed_by_an_opaque_piece_percent": 47, "daylight_through_a_10_nm_film_percent": 31, "width_of_hyperbolic_range_eV": 0.0, "absorption_of_a_small_sphere_in_water_um2_per_um3": {"400 to 700 nm": 16, "700 to 1350 nm": 5.7}, "mean_interband_ε2_from_800_to_2500_nm": 24}, "structure": {"cell": {"a": 7.032, "b": 3.695, "c": 10.18}, "sites": [["Y", "2a", 0, 0, 0], ["Mg", "2b", 0.5, 0, 0.0881], ["Pt", "4c", 0.2042, 0, 0.6924], ["Pt", "4c", 0.3025, 0, 0.4087], ["Si", "2a", 0, 0, 0.2814], ["Si", "2b", 0.5, 0, 0.8143]], "relaxed_in": "r²SCAN", "starting_structure": "a calculated one from the Open Quantum Materials Database"}, "ground_state": {"method": "r²SCAN", "program": "dft", "energy_above_hull_meV_per_atom": 74, "magnetic_order": "none"}, "notes_on_the_results": {"notes": ["The free electrons' plasma energy is 4.13 eV (3.6 along a, 5.1 along b and 3.5 along c). The plasmon is given for light polarised along b, where the crystal conducts best. That polarisation's ε₁ first rises through zero at 2.24 eV, but with an ε₂ of 11 that is too damped to count as a plasmon. The lowest zero that is sharp, or has little loss, is the plasmon at 17.77 eV.", "For light polarised along b, the ε₂ of the transitions between bands is already over 1 at 0.3 eV, the lowest energy that is looked at, so no onset is given. A clear window, in which it stays under 1 just above the plasmon, is looked for only where the plasmon lies under 5 eV.", "At 633 nm, by axis, ε is 4.0 + 14i along a, −3.0 + 14i along b and 1.3 + 24i along c. Depending on the polarisation, it reflects 43% along a, 52% along b and 56% along c, a contrast of 13 points.", "The absorption of a small sphere of it in water has no strong, clear peak between 0.5 and 5 eV, but rises to 59 μm² per μm³ by 5 eV. The sphere's plasmon needs ε₁ near −3.5 and a small ε₂.", "From 5.02 eV to 8 eV, the highest that is looked at, ε₁ is negative for one polarisation and positive for another, and that is the widest of several such stretches. But to count as hyperbolic it has to be larger in size than ε₂ in both, and no such range is 0.05 eV wide. Within that stretch it comes nearest at 5.78 eV, where ε is −1.8 + 8.1i along a, 0.23 + 7.5i along b and 1.2 + 5.7i along c."]}, "run_times": {"this_property": ["r²SCAN single point with independent-particle optics (8 atoms, 432 k-points, 216-point k-mesh for the optics, 117 bands, k·p interpolation between the k-points): 1.8 min on 4 vCPUs (AMD EPYC)."]}}